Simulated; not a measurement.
{"material": "amorphous Pr₂Si₂O₇ on GaN", "family": "amorphous insulators on GaN and silicon carbide", "design": {"channel": "GaN", "host": "Si", "guest": "Pr", "share": 0.5, "nitrogen": 0}, "what": "one periodic stack of amorphous Pr₂Si₂O₇ and GaN(0001), with two interfaces", "formula": "Ga120Pr20H18N120O79Si20", "method": "Quenched from the melt with the learned potential PET-MAD, and partly relaxed in r²SCAN (our DFT code) with the channel's inner planes held. The barriers use this stack's line-up, HSE06 edges for the channel, and dielectric-dependent PBE0 edges for the vibrating glass. The channel is two mirrored halves, whose backs are capped with hydrogen and face each other across a gap.", "check_against_measurements": {"summary": "Barriers for holes were compared with 18 photoemission values from three groups, mostly of simple oxides on GaN. A change of insulator within one group's values was 0.63 eV off, against 1.03 eV for predicting no change, but among the metal oxides alone it was hardly better than predicting no change. Barriers for electrons failed the same check (1.6 eV off, no better than no change), and oxynitrides, the interface's own dipole and the other properties are unchecked.", "properties": {"barrier for holes": {"bar": "missed, with an error in a change of 0.63 eV, where 0.5 was allowed and predicting no change gives 1.03", "least_change_taken_as_resolved": "0.65 eV"}}, "failed": {"barrier for electrons": "an error in a change of 1.63 eV, against a bar of 0.50 and 1.60 for predicting no change"}}, "known_limit": "Against 12 measured cases on GaN and SiC, ten of this method's conduction edges were within about 0.8 eV, as often high as low. MgO's was about 3 eV too low, and that of an oxide of Al and Ti 1.5 eV too high. So a change in the barrier for electrons between insulators was no better than predicting none. Where our DFT code holds a lanthanide's 4f shell in the core, it uses pslibrary's PAW files with an added f projector. That projector was set by agreement with VASP, so a repeat in VASP isn't wholly independent.", "caveats": ["The learned potential treated Pr as La. DFT has Pr with its 4f shell in the core, so the edges leave out any 4f levels.", "By our own rule, a cell is partly crystallised if its cations' strongest Bragg peak is over half a perfect crystal's. Glassy ones have 0.15 to 0.4 of it, and some lie between.", "The hybrid's gaps of these glasses can miss those of real films by about 2 eV either way. Silica's is 9.9 eV against a measured 8.9 (Afanas'ev and Stesmans, 2000), and MgO's barriers on GaN are 2.3 eV for holes and 0.1 for electrons, against a measured 1.2 and 2.8 (Supardan and colleagues, 2019)."], "against_photoemission": "This very pair wasn't compared. In the check's SiO₂ on GaN, the barrier for holes is within 0.1 eV of the median of 2 series of measurements (whose values span 1.2 eV). This design may miss by another amount.", "quench_ps": 13.8, "partly_crystallised": false, "strongest_bragg_peak_of_the_cations": 0.196, "barriers_ev": {"electrons": 2.816, "holes": 0.794}, "r2scan_gap_at_one_k_point_ev": 2.145, "largest_force_left_ev_angstrom": 0.145, "structure_from_learned_potential": {"lattice_angstrom": [[9.567, 5.524, 0.0], [-9.567, 5.524, 0.0], [0.0, 0.0, 47.198]], "sites_fractional": [["Ga", 0.9931, 0.4997, 0.5942], ["Ga", 0.1682, 0.8319, 0.5958], ["Ga", 0.0009, 0.0049, 0.5948], ["Ga", 0.17, 0.332, 0.5915], ["Ga", 0.3327, 0.6642, 0.596], ["Ga", 0.3304, 0.1602, 0.5912], ["Ga", 0.499, 0.4996, 0.5864], ["Ga", 0.6666, 0.8372, 0.5979], ["Ga", 0.4973, 0.9995, 0.5964], ["Ga", 0.6594, 0.3309, 0.5929], ["Ga", 0.8325, 0.6684, 0.5905], ["Ga", 0.8326, 0.1694, 0.5944], ["N", 0.1638, 0.6604, 0.5819], ["N", 0.3335, 0.996, 0.5798], ["N", 0.1652, 0.1656, 0.579], ["N", 0.3324, 0.4999, 0.5791], ["N", 0.4986, 0.8318, 0.5827], ["N", 0.4942, 0.3305, 0.579], ["N", 0.6639, 0.6708, 0.5805], ["N", 0.8323, 0.0017, 0.5818], ["N", 0.6649, 0.1669, 0.5811], ["N", 0.8296, 0.4984, 0.5792], ["N", 0.0016, 0.8374, 0.5815], ["N", 0.0019, 0.3357, 0.5817], ["Ga", 0.1665, 0.666, 0.54], ["Ga", 0.3338, 0.9984, 0.5391], ["Ga", 0.1661, 0.166, 0.5383], ["Ga", 0.3317, 0.5006, 0.5379], ["Ga", 0.5002, 0.8334, 0.5407], ["Ga", 0.4994, 0.3316, 0.5377], ["Ga", 0.6676, 0.6696, 0.5384], ["Ga", 0.8331, 0.0, 0.54], ["Ga", 0.6659, 0.1657, 0.5396], ["Ga", 0.8333, 0.4993, 0.5384], ["Ga", 0.0022, 0.8354, 0.5396], ["Ga", 0.9995, 0.3336, 0.5394], ["N", 0.0, 0.5, 0.5259], ["N", 0.1667, 0.8333, 0.5259], ["N", 0.0, 0.0, 0.5259], ["N", 0.1667, 0.3333, 0.5259], ["N", 0.3333, 0.6667, 0.5259], ["N", 0.3333, 0.1667, 0.5259], ["N", 0.5, 0.5, 0.5259], ["N", 0.6667, 0.8333, 0.5259], ["N", 0.5, 0.0, 0.5259], ["N", 0.6667, 0.3333, 0.5259], ["N", 0.8333, 0.6667, 0.5259], ["N", 0.8333, 0.1667, 0.5259], ["Ga", 0.0, 0.5, 0.4844], ["Ga", 0.1667, 0.8333, 0.4844], ["Ga", 0.0, 0.0, 0.4844], ["Ga", 0.1667, 0.3333, 0.4844], ["Ga", 0.3333, 0.6667, 0.4844], ["Ga", 0.3333, 0.1667, 0.4844], ["Ga", 0.5, 0.5, 0.4844], ["Ga", 0.6667, 0.8333, 0.4844], ["Ga", 0.5, 0.0, 0.4844], ["Ga", 0.6667, 0.3333, 0.4844], ["Ga", 0.8333, 0.6667, 0.4844], ["Ga", 0.8333, 0.1667, 0.4844], ["N", 0.1667, 0.6667, 0.4709], ["N", 0.3333, 1.0, 0.4709], ["N", 0.1667, 0.1667, 0.4709], ["N", 0.3333, 0.5, 0.4709], ["N", 0.5, 0.8333, 0.4709], ["N", 0.5, 0.3333, 0.4709], ["N", 0.6667, 0.6667, 0.4709], ["N", 0.8333, 1.0, 0.4709], ["N", 0.6667, 0.1667, 0.4709], ["N", 0.8333, 0.5, 0.4709], ["N", 0.0, 0.8333, 0.4709], ["N", 1.0, 0.3333, 0.4709], ["Ga", 0.1667, 0.6667, 0.4294], ["Ga", 0.3333, 1.0, 0.4294], ["Ga", 0.1667, 0.1667, 0.4294], ["Ga", 0.3333, 0.5, 0.4294], ["Ga", 0.5, 0.8333, 0.4294], ["Ga", 0.5, 0.3333, 0.4294], ["Ga", 0.6667, 0.6667, 0.4294], ["Ga", 0.8333, 1.0, 0.4294], ["Ga", 0.6667, 0.1667, 0.4294], ["Ga", 0.8333, 0.5, 0.4294], ["Ga", 0.0, 0.8333, 0.4294], ["Ga", 1.0, 0.3333, 0.4294], ["N", 0.0, 0.5, 0.4158], ["N", 0.1667, 0.8333, 0.4158], ["N", 0.0, 0.0, 0.4158], ["N", 0.1667, 0.3333, 0.4158], ["N", 0.3333, 0.6667, 0.4158], ["N", 0.3333, 0.1667, 0.4158], ["N", 0.5, 0.5, 0.4158], ["N", 0.6667, 0.8333, 0.4158], ["N", 0.5, 0.0, 0.4158], ["N", 0.6667, 0.3333, 0.4158], ["N", 0.8333, 0.6667, 0.4158], ["N", 0.8333, 0.1667, 0.4158], ["Ga", 0.0, 0.5, 0.3744], ["Ga", 0.1667, 0.8333, 0.3744], ["Ga", 0.0, 0.0, 0.3744], ["Ga", 0.1667, 0.3333, 0.3744], ["Ga", 0.3333, 0.6667, 0.3744], ["Ga", 0.3333, 0.1667, 0.3744], ["Ga", 0.5, 0.5, 0.3744], ["Ga", 0.6667, 0.8333, 0.3744], ["Ga", 0.5, 0.0, 0.3744], ["Ga", 0.6667, 0.3333, 0.3744], ["Ga", 0.8333, 0.6667, 0.3744], ["Ga", 0.8333, 0.1667, 0.3744], ["N", 0.1667, 0.6667, 0.3608], ["N", 0.3333, 1.0, 0.3608], ["N", 0.1667, 0.1667, 0.3608], ["N", 0.3333, 0.5, 0.3608], ["N", 0.5, 0.8333, 0.3608], ["N", 0.5, 0.3333, 0.3608], ["N", 0.6667, 0.6667, 0.3608], ["N", 0.8333, 1.0, 0.3608], ["N", 0.6667, 0.1667, 0.3608], ["N", 0.8333, 0.5, 0.3608], ["N", 0.0, 0.8333, 0.3608], ["N", 1.0, 0.3333, 0.3608], ["H", 0.3333, 1.0, 0.3392], ["H", 0.1667, 0.1667, 0.3392], ["H", 0.3333, 0.5, 0.3392], ["H", 0.5, 0.8333, 0.3392], ["H", 0.6667, 0.6667, 0.3392], ["H", 0.6667, 0.1667, 0.3392], ["H", 0.8333, 0.5, 0.3392], ["H", 0.0, 0.8333, 0.3392], ["H", 1.0, 0.3333, 0.3392], ["Ga", 0.9976, 0.4937, 0.9997], ["Ga", 0.1636, 0.8341, 0.9962], ["Ga", 0.9992, 0.9972, 0.001], ["Ga", 0.1723, 0.3384, 0.9994], ["Ga", 0.3332, 0.668, 0.0011], ["Ga", 0.3387, 0.1626, 0.9994], ["Ga", 0.4988, 0.497, 0.0043], ["Ga", 0.6654, 0.8301, 0.0019], ["Ga", 0.498, 0.9986, 0.9996], ["Ga", 0.6665, 0.3305, 0.0002], ["Ga", 0.8297, 0.6601, 0.9988], ["Ga", 0.8336, 0.1644, 0.0041], ["N", 0.1641, 0.6671, 0.0118], ["N", 0.3294, 0.9932, 0.0135], ["N", 0.1701, 0.1674, 0.0112], ["N", 0.3321, 0.5013, 0.0152], ["N", 0.5003, 0.8343, 0.0135], ["N", 0.4996, 0.3294, 0.0145], ["N", 0.6674, 0.6654, 0.0142], ["N", 0.8335, 0.9955, 0.0153], ["N", 0.665, 0.1638, 0.0141], ["N", 0.8322, 0.4956, 0.0136], ["N", 0.9971, 0.8294, 0.0125], ["N", 0.0042, 0.3315, 0.0141], ["Ga", 0.166, 0.6675, 0.0541], ["Ga", 0.3322, 0.9983, 0.0546], ["Ga", 0.1677, 0.1673, 0.0543], ["Ga", 0.3325, 0.5001, 0.0559], ["Ga", 0.5001, 0.834, 0.0552], ["Ga", 0.5, 0.3319, 0.0555], ["Ga", 0.668, 0.6671, 0.0555], ["Ga", 0.8336, 0.999, 0.0561], ["Ga", 0.6656, 0.1663, 0.0554], ["Ga", 0.8331, 0.4994, 0.0548], ["Ga", 0.0, 0.8322, 0.0543], ["Ga", 0.0016, 0.3342, 0.0554], ["N", 0.0, 0.5, 0.0686], ["N", 0.1667, 0.8333, 0.0686], ["N", 0.0, 0.0, 0.0686], ["N", 0.1667, 0.3333, 0.0686], ["N", 0.3333, 0.6667, 0.0686], ["N", 0.3333, 0.1667, 0.0686], ["N", 0.5, 0.5, 0.0686], ["N", 0.6667, 0.8333, 0.0686], ["N", 0.5, 0.0, 0.0686], ["N", 0.6667, 0.3333, 0.0686], ["N", 0.8333, 0.6667, 0.0686], ["N", 0.8333, 0.1667, 0.0686], ["Ga", 0.0, 0.5, 0.1101], ["Ga", 0.1667, 0.8333, 0.1101], ["Ga", 0.0, 0.0, 0.1101], ["Ga", 0.1667, 0.3333, 0.1101], ["Ga", 0.3333, 0.6667, 0.1101], ["Ga", 0.3333, 0.1667, 0.1101], ["Ga", 0.5, 0.5, 0.1101], ["Ga", 0.6667, 0.8333, 0.1101], ["Ga", 0.5, 0.0, 0.1101], ["Ga", 0.6667, 0.3333, 0.1101], ["Ga", 0.8333, 0.6667, 0.1101], ["Ga", 0.8333, 0.1667, 0.1101], ["N", 0.1667, 0.6667, 0.1236], ["N", 0.3333, 1.0, 0.1236], ["N", 0.1667, 0.1667, 0.1236], ["N", 0.3333, 0.5, 0.1236], ["N", 0.5, 0.8333, 0.1236], ["N", 0.5, 0.3333, 0.1236], ["N", 0.6667, 0.6667, 0.1236], ["N", 0.8333, 1.0, 0.1236], ["N", 0.6667, 0.1667, 0.1236], ["N", 0.8333, 0.5, 0.1236], ["N", 0.0, 0.8333, 0.1236], ["N", 1.0, 0.3333, 0.1236], ["Ga", 0.1667, 0.6667, 0.1651], ["Ga", 0.3333, 1.0, 0.1651], ["Ga", 0.1667, 0.1667, 0.1651], ["Ga", 0.3333, 0.5, 0.1651], ["Ga", 0.5, 0.8333, 0.1651], ["Ga", 0.5, 0.3333, 0.1651], ["Ga", 0.6667, 0.6667, 0.1651], ["Ga", 0.8333, 1.0, 0.1651], ["Ga", 0.6667, 0.1667, 0.1651], ["Ga", 0.8333, 0.5, 0.1651], ["Ga", 0.0, 0.8333, 0.1651], ["Ga", 1.0, 0.3333, 0.1651], ["N", 0.0, 0.5, 0.1786], ["N", 0.1667, 0.8333, 0.1786], ["N", 0.0, 0.0, 0.1786], ["N", 0.1667, 0.3333, 0.1786], ["N", 0.3333, 0.6667, 0.1786], ["N", 0.3333, 0.1667, 0.1786], ["N", 0.5, 0.5, 0.1786], ["N", 0.6667, 0.8333, 0.1786], ["N", 0.5, 0.0, 0.1786], ["N", 0.6667, 0.3333, 0.1786], ["N", 0.8333, 0.6667, 0.1786], ["N", 0.8333, 0.1667, 0.1786], ["Ga", 0.0, 0.5, 0.2201], ["Ga", 0.1667, 0.8333, 0.2201], ["Ga", 0.0, 0.0, 0.2201], ["Ga", 0.1667, 0.3333, 0.2201], ["Ga", 0.3333, 0.6667, 0.2201], ["Ga", 0.3333, 0.1667, 0.2201], ["Ga", 0.5, 0.5, 0.2201], ["Ga", 0.6667, 0.8333, 0.2201], ["Ga", 0.5, 0.0, 0.2201], ["Ga", 0.6667, 0.3333, 0.2201], ["Ga", 0.8333, 0.6667, 0.2201], ["Ga", 0.8333, 0.1667, 0.2201], ["N", 0.1667, 0.6667, 0.2337], ["N", 0.3333, 1.0, 0.2337], ["N", 0.1667, 0.1667, 0.2337], ["N", 0.3333, 0.5, 0.2337], ["N", 0.5, 0.8333, 0.2337], ["N", 0.5, 0.3333, 0.2337], ["N", 0.6667, 0.6667, 0.2337], ["N", 0.8333, 1.0, 0.2337], ["N", 0.6667, 0.1667, 0.2337], ["N", 0.8333, 0.5, 0.2337], ["N", 0.0, 0.8333, 0.2337], ["N", 1.0, 0.3333, 0.2337], ["H", 0.3333, 1.0, 0.2553], ["H", 0.1667, 0.1667, 0.2553], ["H", 0.3333, 0.5, 0.2553], ["H", 0.5, 0.8333, 0.2553], ["H", 0.6667, 0.6667, 0.2553], ["H", 0.6667, 0.1667, 0.2553], ["H", 0.8333, 0.5, 0.2553], ["H", 0.0, 0.8333, 0.2553], ["H", 1.0, 0.3333, 0.2553], ["O", 0.4641, 0.9023, 0.8353], ["Pr", 0.6623, 0.0215, 0.6666], ["O", 0.7669, 0.529, 0.6758], ["Pr", 0.9857, 0.3044, 0.9296], ["O", 0.1264, 0.2462, 0.7964], ["O", 0.2114, 0.8949, 0.7215], ["O", 0.847, 0.4476, 0.7588], ["O", 0.6039, 0.3646, 0.7784], ["O", 0.8815, 0.3101, 0.6839], ["O", 0.1492, 0.2386, 0.9039], ["O", 0.1882, 0.3586, 0.7436], ["O", 0.1506, 0.2235, 0.8488], ["O", 0.3612, 0.2803, 0.7586], ["O", 0.1396, 0.8419, 0.957], ["Si", 0.2435, 0.3151, 0.8767], ["O", 0.8177, 0.0224, 0.9195], ["O", 0.1853, 0.772, 0.8036], ["Si", 0.1893, 0.1691, 0.6443], ["O", 0.6985, 0.8576, 0.6363], ["Pr", 0.8462, 0.0202, 0.8694], ["O", 0.6878, 0.8564, 0.9621], ["O", 0.6182, 0.9412, 0.7677], ["O", 0.1246, 0.5715, 0.8504], ["O", 0.4767, 0.4925, 0.9658], ["O", 0.6342, 0.303, 0.9616], ["Si", 0.7102, 0.2556, 0.8944], ["Pr", 0.0406, 0.4575, 0.7348], ["O", 0.5431, 0.2959, 0.7243], ["O", 0.3476, 0.6473, 0.7993], ["Si", 0.0826, 0.221, 0.7624], ["O", 0.9281, 0.2009, 0.759], ["O", 0.6845, 0.8492, 0.7078], ["Pr", 0.347, 0.349, 0.7096], ["O", 0.8069, 0.624, 0.9608], ["O", 0.8082, 0.672, 0.9011], ["O", 0.3953, 0.3227, 0.8756], ["Si", 0.9259, 0.3472, 0.6519], ["O", 0.7854, 0.4046, 0.9101], ["O", 0.8305, 0.2307, 0.8803], ["Pr", 0.9899, 0.6314, 0.9316], ["O", 0.6492, 0.6875, 0.8141], ["O", 0.632, 0.3631, 0.6301], ["O", 0.4965, 0.01, 0.96], ["O", 0.2127, 0.6863, 0.7552], ["O", 0.3049, 0.1389, 0.6296], ["O", 0.8962, 0.4636, 0.6341], ["Si", 0.2324, 0.2242, 0.8184], ["Pr", 0.8137, 0.9266, 0.7586], ["Pr", 0.2456, 0.8571, 0.8502], ["O", 0.8199, 0.0944, 0.8246], ["O", 0.1863, 0.8163, 0.6327], ["Pr", 0.8049, 0.7783, 0.6688], ["O", 0.6284, 0.8403, 0.8795], ["O", 0.5801, 0.5828, 0.6964], ["O", 0.4739, 0.9588, 0.6924], ["O", 0.271, 0.4732, 0.871], ["O", 0.9762, 0.0002, 0.9605], ["O", 0.4438, 0.0859, 0.7652], ["Pr", 0.2938, 0.9636, 0.6665], ["O", 0.3762, 0.3706, 0.8178], ["Si", 0.7677, 0.4939, 0.6435], ["O", 0.07, 0.0746, 0.7528], ["Si", 0.3611, 0.5238, 0.9506], ["Si", 0.83, 0.9972, 0.9523], ["O", 0.507, 0.0123, 0.6347], ["Si", 0.579, 0.6895, 0.7199], ["O", 0.0879, 0.4354, 0.6419], ["O", 0.3318, 0.7317, 0.8837], ["O", 0.9906, 0.9394, 0.8881], ["O", 0.0329, 0.0553, 0.6333], ["O", 0.59, 0.2421, 0.8706], ["O", 0.0771, 0.4898, 0.7894], ["Si", 0.7682, 0.4299, 0.7887], ["Pr", 0.6178, 0.0711, 0.8051], ["O", 0.208, 0.3848, 0.9591], ["Si", 0.2002, 0.5728, 0.8797], ["Pr", 0.5242, 0.843, 0.9217], ["Si", 0.2068, 0.6494, 0.7889], ["O", 0.4278, 0.6524, 0.7309], ["O", 0.229, 0.0783, 0.8139], ["Pr", 0.9852, 0.3382, 0.8264], ["O", 0.1076, 0.5164, 0.9075], ["O", 0.8426, 0.14, 0.9657], ["Pr", 0.1667, 0.0313, 0.9269], ["O", 0.2187, 0.1695, 0.6773], ["O", 0.9108, 0.8463, 0.7944], ["Si", 0.9294, 0.7762, 0.8801], ["O", 0.812, 0.5783, 0.8034], ["O", 0.9376, 0.7896, 0.7341], ["O", 0.8756, 0.7564, 0.8469], ["O", 0.2659, 0.4654, 0.6823], ["Si", 0.5165, 0.1601, 0.9457], ["O", 0.6522, 0.6622, 0.7482], ["O", 0.3134, 0.0521, 0.8827], ["Si", 0.8095, 0.7169, 0.8148], ["Pr", 0.1467, 0.9301, 0.7726], ["Si", 0.4855, 0.2437, 0.7565], ["Pr", 0.4804, 0.7073, 0.8454], ["Si", 0.0505, 0.7876, 0.7119], ["O", 0.2339, 0.3316, 0.6316], ["Pr", 0.4242, 0.8734, 0.737], ["O", 0.0072, 0.6231, 0.7105], ["O", 0.0637, 0.7555, 0.8853], ["O", 0.8062, 0.6436, 0.6288], ["Si", 0.2458, 0.4753, 0.6498], ["O", 0.469, 0.2422, 0.9188], ["O", 0.4333, 0.5721, 0.9197], ["Pr", 0.4494, 0.5189, 0.7805], ["O", 0.0302, 0.8413, 0.6809], ["O", 0.3511, 0.6132, 0.6324], ["O", 0.3617, 0.6649, 0.962], ["O", 0.3585, 0.1372, 0.9611], ["Pr", 0.6313, 0.5033, 0.9286], ["O", 0.7792, 0.3234, 0.8099], ["O", 0.6115, 0.1302, 0.9176], ["Pr", 0.7522, 0.5268, 0.7242], ["O", 0.8425, 0.2025, 0.6333], ["O", 0.9849, 0.4636, 0.9615], ["Si", 0.4415, 0.2084, 0.8849]]}, "structure_after_r2scan": {"lattice_angstrom": [[9.567, 5.524, 0.0], [-9.567, 5.524, 0.0], [0.0, 0.0, 47.198]], "sites_fractional": [["Ga", 0.9928, 0.4975, 0.5923], ["Ga", 0.1727, 0.8316, 0.5956], ["Ga", 0.0003, 0.0033, 0.595], ["Ga", 0.1713, 0.3336, 0.5925], ["Ga", 0.3297, 0.6653, 0.5985], ["Ga", 0.3302, 0.1607, 0.5912], ["Ga", 0.5037, 0.4978, 0.5899], ["Ga", 0.6682, 0.8371, 0.5992], ["Ga", 0.498, 0.0015, 0.5977], ["Ga", 0.6597, 0.3375, 0.5941], ["Ga", 0.8376, 0.6724, 0.5909], ["Ga", 0.8319, 0.1673, 0.5943], ["N", 0.1632, 0.6581, 0.5811], ["N", 0.336, 0.9988, 0.5797], ["N", 0.1641, 0.1662, 0.5796], ["N", 0.3367, 0.5009, 0.5807], ["N", 0.4983, 0.8318, 0.584], ["N", 0.493, 0.3286, 0.5785], ["N", 0.6665, 0.6705, 0.5814], ["N", 0.8327, 0.0007, 0.5816], ["N", 0.6668, 0.1723, 0.5818], ["N", 0.8309, 0.5005, 0.5791], ["N", 0.0071, 0.84, 0.5812], ["N", 0.0026, 0.3349, 0.5815], ["Ga", 0.1671, 0.6659, 0.5398], ["Ga", 0.3345, 0.9992, 0.5393], ["Ga", 0.1659, 0.166, 0.5388], ["Ga", 0.3333, 0.501, 0.5393], ["Ga", 0.4998, 0.8333, 0.5416], ["Ga", 0.4993, 0.3321, 0.5379], ["Ga", 0.6668, 0.6689, 0.5393], ["Ga", 0.833, 0.9995, 0.5402], ["Ga", 0.6656, 0.1667, 0.5403], ["Ga", 0.8328, 0.4995, 0.5385], ["Ga", 0.003, 0.8359, 0.5397], ["Ga", 1.0, 0.3333, 0.5394], ["N", 0.0, 0.5, 0.5259], ["N", 0.1667, 0.8333, 0.5259], ["N", 0.0, 0.0, 0.5259], ["N", 0.1667, 0.3333, 0.5259], ["N", 0.3333, 0.6667, 0.5259], ["N", 0.3333, 0.1667, 0.5259], ["N", 0.5, 0.5, 0.5259], ["N", 0.6667, 0.8333, 0.5259], ["N", 0.5, 0.0, 0.5259], ["N", 0.6667, 0.3333, 0.5259], ["N", 0.8333, 0.6667, 0.5259], ["N", 0.8333, 0.1667, 0.5259], ["Ga", 0.0, 0.5, 0.4844], ["Ga", 0.1667, 0.8333, 0.4844], ["Ga", 0.0, 0.0, 0.4844], ["Ga", 0.1667, 0.3333, 0.4844], ["Ga", 0.3333, 0.6667, 0.4844], ["Ga", 0.3333, 0.1667, 0.4844], ["Ga", 0.5, 0.5, 0.4844], ["Ga", 0.6667, 0.8333, 0.4844], ["Ga", 0.5, 0.0, 0.4844], ["Ga", 0.6667, 0.3333, 0.4844], ["Ga", 0.8333, 0.6667, 0.4844], ["Ga", 0.8333, 0.1667, 0.4844], ["N", 0.1667, 0.6667, 0.4709], ["N", 0.3333, 1.0, 0.4709], ["N", 0.1667, 0.1667, 0.4709], ["N", 0.3333, 0.5, 0.4709], ["N", 0.5, 0.8333, 0.4709], ["N", 0.5, 0.3333, 0.4709], ["N", 0.6667, 0.6667, 0.4709], ["N", 0.8333, 1.0, 0.4709], ["N", 0.6667, 0.1667, 0.4709], ["N", 0.8333, 0.5, 0.4709], ["N", 0.0, 0.8333, 0.4709], ["N", 1.0, 0.3333, 0.4709], ["Ga", 0.1667, 0.6667, 0.4294], ["Ga", 0.3333, 1.0, 0.4294], ["Ga", 0.1667, 0.1667, 0.4294], ["Ga", 0.3333, 0.5, 0.4294], ["Ga", 0.5, 0.8333, 0.4294], ["Ga", 0.5, 0.3333, 0.4294], ["Ga", 0.6667, 0.6667, 0.4294], ["Ga", 0.8333, 1.0, 0.4294], ["Ga", 0.6667, 0.1667, 0.4294], ["Ga", 0.8333, 0.5, 0.4294], ["Ga", 0.0, 0.8333, 0.4294], ["Ga", 1.0, 0.3333, 0.4294], ["N", 0.0, 0.5, 0.4158], ["N", 0.1667, 0.8333, 0.4158], ["N", 0.0, 0.0, 0.4158], ["N", 0.1667, 0.3333, 0.4158], ["N", 0.3333, 0.6667, 0.4158], ["N", 0.3333, 0.1667, 0.4158], ["N", 0.5, 0.5, 0.4158], ["N", 0.6667, 0.8333, 0.4158], ["N", 0.5, 0.0, 0.4158], ["N", 0.6667, 0.3333, 0.4158], ["N", 0.8333, 0.6667, 0.4158], ["N", 0.8333, 0.1667, 0.4158], ["Ga", 0.0, 0.5, 0.3744], ["Ga", 0.1667, 0.8333, 0.3744], ["Ga", 0.0, 0.0, 0.3744], ["Ga", 0.1667, 0.3333, 0.3744], ["Ga", 0.3333, 0.6667, 0.3744], ["Ga", 0.3333, 0.1667, 0.3744], ["Ga", 0.5, 0.5, 0.3744], ["Ga", 0.6667, 0.8333, 0.3744], ["Ga", 0.5, 0.0, 0.3744], ["Ga", 0.6667, 0.3333, 0.3744], ["Ga", 0.8333, 0.6667, 0.3744], ["Ga", 0.8333, 0.1667, 0.3744], ["N", 0.1667, 0.6667, 0.3608], ["N", 0.3333, 1.0, 0.3608], ["N", 0.1667, 0.1667, 0.3608], ["N", 0.3333, 0.5, 0.3608], ["N", 0.5, 0.8333, 0.3608], ["N", 0.5, 0.3333, 0.3608], ["N", 0.6667, 0.6667, 0.3608], ["N", 0.8333, 1.0, 0.3608], ["N", 0.6667, 0.1667, 0.3608], ["N", 0.8333, 0.5, 0.3608], ["N", 0.0, 0.8333, 0.3608], ["N", 1.0, 0.3333, 0.3608], ["H", 0.3333, 1.0, 0.3392], ["H", 0.1667, 0.1667, 0.3392], ["H", 0.3333, 0.5, 0.3392], ["H", 0.5, 0.8333, 0.3392], ["H", 0.6667, 0.6667, 0.3392], ["H", 0.6667, 0.1667, 0.3392], ["H", 0.8333, 0.5, 0.3392], ["H", 0.0, 0.8333, 0.3392], ["H", 1.0, 0.3333, 0.3392], ["Ga", 0.9989, 0.497, 0.9991], ["Ga", 0.1644, 0.8357, 0.9955], ["Ga", 0.0005, 0.9994, 0.0008], ["Ga", 0.1735, 0.3417, 0.9991], ["Ga", 0.3353, 0.6705, 0.0011], ["Ga", 0.3398, 0.1646, 0.9991], ["Ga", 0.4998, 0.4982, 0.0044], ["Ga", 0.6673, 0.8335, 0.0015], ["Ga", 0.4991, 0.0007, 0.9994], ["Ga", 0.6678, 0.3327, 0.0001], ["Ga", 0.8304, 0.6619, 0.9982], ["Ga", 0.8359, 0.1678, 0.0044], ["N", 0.1662, 0.6698, 0.0117], ["N", 0.3303, 0.9948, 0.0134], ["N", 0.1713, 0.1699, 0.0112], ["N", 0.3336, 0.5035, 0.0154], ["N", 0.5025, 0.8371, 0.0136], ["N", 0.5006, 0.3306, 0.0147], ["N", 0.6684, 0.668, 0.014], ["N", 0.8352, 0.9979, 0.0154], ["N", 0.6665, 0.1658, 0.0141], ["N", 0.8332, 0.4979, 0.0136], ["N", 0.9982, 0.8313, 0.0123], ["N", 0.0063, 0.3354, 0.0143], ["Ga", 0.1662, 0.6679, 0.0538], ["Ga", 0.332, 0.9982, 0.0544], ["Ga", 0.1679, 0.1678, 0.054], ["Ga", 0.3324, 0.5003, 0.0558], ["Ga", 0.5003, 0.8344, 0.055], ["Ga", 0.5, 0.3318, 0.0554], ["Ga", 0.6683, 0.6676, 0.0552], ["Ga", 0.8338, 0.9992, 0.0559], ["Ga", 0.6655, 0.1665, 0.0552], ["Ga", 0.8332, 0.4997, 0.0546], ["Ga", 0.0001, 0.8323, 0.054], ["Ga", 0.0021, 0.335, 0.0552], ["N", 0.0, 0.5, 0.0686], ["N", 0.1667, 0.8333, 0.0686], ["N", 0.0, 0.0, 0.0686], ["N", 0.1667, 0.3333, 0.0686], ["N", 0.3333, 0.6667, 0.0686], ["N", 0.3333, 0.1667, 0.0686], ["N", 0.5, 0.5, 0.0686], ["N", 0.6667, 0.8333, 0.0686], ["N", 0.5, 0.0, 0.0686], ["N", 0.6667, 0.3333, 0.0686], ["N", 0.8333, 0.6667, 0.0686], ["N", 0.8333, 0.1667, 0.0686], ["Ga", 0.0, 0.5, 0.1101], ["Ga", 0.1667, 0.8333, 0.1101], ["Ga", 0.0, 0.0, 0.1101], ["Ga", 0.1667, 0.3333, 0.1101], ["Ga", 0.3333, 0.6667, 0.1101], ["Ga", 0.3333, 0.1667, 0.1101], ["Ga", 0.5, 0.5, 0.1101], ["Ga", 0.6667, 0.8333, 0.1101], ["Ga", 0.5, 0.0, 0.1101], ["Ga", 0.6667, 0.3333, 0.1101], ["Ga", 0.8333, 0.6667, 0.1101], ["Ga", 0.8333, 0.1667, 0.1101], ["N", 0.1667, 0.6667, 0.1236], ["N", 0.3333, 1.0, 0.1236], ["N", 0.1667, 0.1667, 0.1236], ["N", 0.3333, 0.5, 0.1236], ["N", 0.5, 0.8333, 0.1236], ["N", 0.5, 0.3333, 0.1236], ["N", 0.6667, 0.6667, 0.1236], ["N", 0.8333, 1.0, 0.1236], ["N", 0.6667, 0.1667, 0.1236], ["N", 0.8333, 0.5, 0.1236], ["N", 0.0, 0.8333, 0.1236], ["N", 1.0, 0.3333, 0.1236], ["Ga", 0.1667, 0.6667, 0.1651], ["Ga", 0.3333, 1.0, 0.1651], ["Ga", 0.1667, 0.1667, 0.1651], ["Ga", 0.3333, 0.5, 0.1651], ["Ga", 0.5, 0.8333, 0.1651], ["Ga", 0.5, 0.3333, 0.1651], ["Ga", 0.6667, 0.6667, 0.1651], ["Ga", 0.8333, 1.0, 0.1651], ["Ga", 0.6667, 0.1667, 0.1651], ["Ga", 0.8333, 0.5, 0.1651], ["Ga", 0.0, 0.8333, 0.1651], ["Ga", 1.0, 0.3333, 0.1651], ["N", 0.0, 0.5, 0.1786], ["N", 0.1667, 0.8333, 0.1786], ["N", 0.0, 0.0, 0.1786], ["N", 0.1667, 0.3333, 0.1786], ["N", 0.3333, 0.6667, 0.1786], ["N", 0.3333, 0.1667, 0.1786], ["N", 0.5, 0.5, 0.1786], ["N", 0.6667, 0.8333, 0.1786], ["N", 0.5, 0.0, 0.1786], ["N", 0.6667, 0.3333, 0.1786], ["N", 0.8333, 0.6667, 0.1786], ["N", 0.8333, 0.1667, 0.1786], ["Ga", 0.0, 0.5, 0.2201], ["Ga", 0.1667, 0.8333, 0.2201], ["Ga", 0.0, 0.0, 0.2201], ["Ga", 0.1667, 0.3333, 0.2201], ["Ga", 0.3333, 0.6667, 0.2201], ["Ga", 0.3333, 0.1667, 0.2201], ["Ga", 0.5, 0.5, 0.2201], ["Ga", 0.6667, 0.8333, 0.2201], ["Ga", 0.5, 0.0, 0.2201], ["Ga", 0.6667, 0.3333, 0.2201], ["Ga", 0.8333, 0.6667, 0.2201], ["Ga", 0.8333, 0.1667, 0.2201], ["N", 0.1667, 0.6667, 0.2337], ["N", 0.3333, 1.0, 0.2337], ["N", 0.1667, 0.1667, 0.2337], ["N", 0.3333, 0.5, 0.2337], ["N", 0.5, 0.8333, 0.2337], ["N", 0.5, 0.3333, 0.2337], ["N", 0.6667, 0.6667, 0.2337], ["N", 0.8333, 1.0, 0.2337], ["N", 0.6667, 0.1667, 0.2337], ["N", 0.8333, 0.5, 0.2337], ["N", 0.0, 0.8333, 0.2337], ["N", 1.0, 0.3333, 0.2337], ["H", 0.3333, 1.0, 0.2553], ["H", 0.1667, 0.1667, 0.2553], ["H", 0.3333, 0.5, 0.2553], ["H", 0.5, 0.8333, 0.2553], ["H", 0.6667, 0.6667, 0.2553], ["H", 0.6667, 0.1667, 0.2553], ["H", 0.8333, 0.5, 0.2553], ["H", 0.0, 0.8333, 0.2553], ["H", 1.0, 0.3333, 0.2553], ["O", 0.4775, 0.9138, 0.8369], ["Pr", 0.665, 0.015, 0.6681], ["O", 0.7697, 0.5553, 0.6757], ["Pr", 0.9852, 0.3122, 0.9291], ["O", 0.1173, 0.2553, 0.7986], ["O", 0.1976, 0.9073, 0.7291], ["O", 0.8413, 0.471, 0.7618], ["O", 0.5955, 0.3846, 0.781], ["O", 0.8325, 0.2675, 0.6822], ["O", 0.1546, 0.2512, 0.9063], ["O", 0.2039, 0.382, 0.7483], ["O", 0.1479, 0.2504, 0.8509], ["O", 0.3441, 0.2583, 0.7617], ["O", 0.1384, 0.8411, 0.9565], ["Si", 0.2465, 0.3302, 0.879], ["O", 0.8246, 0.0406, 0.9198], ["O", 0.2015, 0.8048, 0.8037], ["Si", 0.1849, 0.1635, 0.6454], ["O", 0.7053, 0.8599, 0.637], ["Pr", 0.8471, 0.0256, 0.87], ["O", 0.6934, 0.8677, 0.9619], ["O", 0.6301, 0.9529, 0.7657], ["O", 0.1452, 0.5923, 0.851], ["O", 0.4768, 0.4898, 0.9662], ["O", 0.6335, 0.3057, 0.9619], ["Si", 0.7106, 0.2608, 0.8945], ["Pr", 0.0423, 0.4784, 0.7422], ["O", 0.5411, 0.3039, 0.7273], ["O", 0.356, 0.6703, 0.8011], ["Si", 0.0825, 0.24, 0.7642], ["O", 0.9356, 0.2344, 0.7599], ["O", 0.6849, 0.8388, 0.7027], ["Pr", 0.3343, 0.3345, 0.7124], ["O", 0.8069, 0.6283, 0.9604], ["O", 0.8064, 0.6701, 0.8995], ["O", 0.3927, 0.3271, 0.8758], ["Si", 0.9021, 0.328, 0.6525], ["O", 0.786, 0.4069, 0.9114], ["O", 0.8342, 0.2395, 0.8807], ["Pr", 0.9851, 0.6353, 0.9299], ["O", 0.6518, 0.7091, 0.8131], ["O", 0.6254, 0.4161, 0.6268], ["O", 0.5007, 0.0143, 0.9601], ["O", 0.2248, 0.696, 0.7569], ["O", 0.3081, 0.1473, 0.6299], ["O", 0.8595, 0.434, 0.635], ["Si", 0.2352, 0.2567, 0.8209], ["Pr", 0.8181, 0.9269, 0.7553], ["Pr", 0.2588, 0.8665, 0.8518], ["O", 0.83, 0.1091, 0.8258], ["O", 0.2308, 0.8178, 0.6297], ["Pr", 0.8541, 0.814, 0.6687], ["O", 0.6345, 0.8458, 0.8807], ["O", 0.5455, 0.5502, 0.7016], ["O", 0.4705, 0.9565, 0.6934], ["O", 0.2855, 0.4929, 0.8747], ["O", 0.9798, 0.0043, 0.9604], ["O", 0.4592, 0.1001, 0.7693], ["Pr", 0.3127, 0.9738, 0.6647], ["O", 0.3697, 0.4101, 0.8191], ["Si", 0.7703, 0.514, 0.6438], ["O", 0.064, 0.0927, 0.7528], ["Si", 0.3662, 0.528, 0.9507], ["Si", 0.8369, 0.0078, 0.952], ["O", 0.5238, 0.0359, 0.6352], ["Si", 0.5745, 0.6893, 0.7186], ["O", 0.0676, 0.4358, 0.6481], ["O", 0.3384, 0.7481, 0.887], ["O", 0.9858, 0.9441, 0.8914], ["O", 0.0319, 0.0353, 0.6347], ["O", 0.5911, 0.2514, 0.8712], ["O", 0.0798, 0.5171, 0.793], ["Si", 0.7595, 0.4437, 0.7916], ["Pr", 0.6298, 0.0743, 0.8051], ["O", 0.2096, 0.393, 0.9594], ["Si", 0.2101, 0.5891, 0.8813], ["Pr", 0.5299, 0.8514, 0.9223], ["Si", 0.2156, 0.6737, 0.7911], ["O", 0.4374, 0.6794, 0.7321], ["O", 0.245, 0.1169, 0.8185], ["Pr", 0.9804, 0.3515, 0.8281], ["O", 0.1067, 0.5266, 0.9074], ["O", 0.8552, 0.1513, 0.9665], ["Pr", 0.1667, 0.0329, 0.9266], ["O", 0.2149, 0.1599, 0.6781], ["O", 0.9155, 0.85, 0.7917], ["Si", 0.9282, 0.7857, 0.8799], ["O", 0.8065, 0.5859, 0.8094], ["O", 0.9131, 0.8088, 0.72], ["O", 0.8762, 0.7897, 0.847], ["O", 0.2531, 0.4494, 0.6844], ["Si", 0.5172, 0.1635, 0.9455], ["O", 0.6573, 0.676, 0.7477], ["O", 0.3149, 0.0572, 0.8839], ["Si", 0.811, 0.7342, 0.8147], ["Pr", 0.177, 0.9862, 0.7769], ["Si", 0.488, 0.2539, 0.7596], ["Pr", 0.4828, 0.7093, 0.8464], ["Si", 0.0551, 0.7997, 0.7122], ["O", 0.2043, 0.3178, 0.6334], ["Pr", 0.4264, 0.8882, 0.7393], ["O", 0.0018, 0.6338, 0.7157], ["O", 0.0633, 0.7654, 0.8843], ["O", 0.8509, 0.6703, 0.6294], ["Si", 0.2247, 0.4642, 0.6527], ["O", 0.471, 0.2505, 0.9192], ["O", 0.4445, 0.5785, 0.9206], ["Pr", 0.4469, 0.544, 0.7788], ["O", 0.0747, 0.8423, 0.6785], ["O", 0.331, 0.5972, 0.6341], ["O", 0.3712, 0.6708, 0.9625], ["O", 0.3584, 0.1369, 0.961], ["Pr", 0.6305, 0.5053, 0.9284], ["O", 0.7703, 0.3292, 0.8108], ["O", 0.6101, 0.1332, 0.9174], ["Pr", 0.7465, 0.5375, 0.7246], ["O", 0.8505, 0.1887, 0.6328], ["O", 0.9876, 0.4734, 0.9613], ["Si", 0.4416, 0.2152, 0.8852]]}, "definitions": "The barrier for holes is the channel's valence edge less the insulator's, and that for electrons is the insulator's conduction edge less the channel's. By our own rule, the glass's valence edge passes over one filled level for every 20 anions, which in oxides usually puts it 0.2 to 0.7 eV under the highest, and with nitrogen can put it further. Its conduction edge passes over up to as many empty levels that are spread over fewer than ten atoms.", "run_times": ["r²SCAN and HSE06 on the channel's crystal in our DFT code (4 atoms): 11 s on 16 vCPUs (Intel Xeon).", "melt, quench and vibrations of the glass with PET-MAD, 6 runs (99 atoms): 2,233 to 3,428 s each on 4 vCPUs (AMD EPYC).", "r²SCAN relaxation of the glass in our DFT code, 6 runs (99 atoms): 174 to 683 s each on 16 vCPUs (AMD EPYC, Intel Xeon).", "levels of the glass in our DFT code, once with HSE06 and twice with dielectric-dependent PBE0, 6 runs (99 atoms): 172 to 386 s each on 16 vCPUs (AMD EPYC, Intel Xeon).", "melt and quench of the insulator on the channel with PET-MAD, 10 runs (287 atoms): 838 to 1,955 s each on 16 vCPUs (AMD EPYC, Intel Xeon).", "r²SCAN relaxation of the stack in our DFT code, 10 runs (377 atoms): 480 to 1,326 s each on 16 vCPUs (AMD EPYC, Intel Xeon)."]}